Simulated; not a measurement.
{"series": "Guests put into the same voids of amorphous ZrB₂, in which only the guest changes", "guest": "La", "host": "amorphous ZrB₂", "what": "One extra La atom, put in turn into each cell's roomiest void and the roomiest that lies 4.5 Å or more from that, and the lowest way that was found out of the place in which it comes to rest. That can be the site of a host atom, which it has pushed away. These are single hops, often uphill or with neighbours moving too, and not a path across the film.", "method": "Plane-wave PAW DFT in our DFT code, in neutral cells at the host's own lattice, with a Gaussian smearing of 0.1 eV and no vibrational terms. r²SCAN relaxed the atoms to about 0.025 eV/Å, and ran climbing-image elastic bands to 0.06, at the one k-point (¼, ¼, ¼) and without the program's default test that a top has only one unstable direction. Its energies are single points with a search for lower electronic states, on a shifted 2×2×2 mesh, with a smooth cutoff centred on 510 eV, and are extrapolated to no smearing. PBEsol and RPBE have the same structures, scaled to the host's volume in that functional, with no relaxation or search of their own, so a very low barrier can come out negative. They start from r²SCAN's state, or for a foreign guest from V to Ni afresh, with a moment on it.", "search": "The learned potential PET-MAD-S 1.6 let the guest fall, up to six times, to any lower state that it found within 2 Å or behind a barrier under 0.3 eV. It then pulled it in up to 16 directions until it rested in a well 2 Å or more away, and relaxed up to six of those paths. r²SCAN ran up to four of the lowest. From r²SCAN's start, another learned potential then made bands to up to 32 points around the guest, and r²SCAN ran up to three of the lowest. Where r²SCAN met a lower start, both searches proposed again from there, for up to six rounds in all. r²SCAN's lowest band from the last start that moves the guest 1.8 Å or more is given, with any that ends in a well preferred.", "definitions": "The solution energy is the cell's with the guest, less the host's and that of an atom of the guest's element. Where the host relaxed to a lower state once the guest was taken out, that state is the reference (host_settled_by_eV). The barrier is the path's top over its start, and the top over the element is the sum of those two. Any settling of the glass along the path counts in its top and end. An element's reference is its crystal, relaxed in each functional: double hexagonal close-packed La. A rate is (kT/h) exp(−barrier/kT), with that prefactor assumed, for a guest that is already at the start. It ignores the hop back, and so is no rate of diffusion. Neighbours lie within 0.45 Å of the sum of the two covalent radii. Charges and volumes are Bader's, and are null where the program warned of unstable basins at or beside the guest, and for Be, whose charges proved erratic. Moments are Hirshfeld's, and in a host that is otherwise no magnet a small one on the cell alone may be an artefact. atoms_near lists those within 3.6 Å of the guest, by their x, y and z from it in Å. band is at the one k-point, and gives each image's distance of the guest from its start in Å, and its energy in eV. Of the other bands, an unfinished one was usually stopped as too high, so its top is no saddle, and one to no well ends under 0.05 eV below its top. band's_warnings are the program's own codes. estimated_change_at_a_relaxed_volume_eV comes from the pressures and the bulk modulus, and isn't included in any value.", "lab_check": "This missed its check. It rests on three loose measurements of Cu's activation energy, with a mark of 25% on average. The last probably includes the energy of solution, and our mean top over the element is 58% under it. We found no value that we could use for amorphous Ta–N, Ta–Si–N, Ti–Si–N, W–N or a carbide. In 32 scored cases in metallic glasses the same barrier was on average 53% off, and too low in all. So these single hops' barriers and rates shouldn't be taken for those of long-range diffusion. No solution energy was checked.", "known_errors": "Sites differ, so in nitrides and carbides a case's mean solution energy has a standard error of about 0.24 eV (34% of its typical size), and its mean barrier one of 0.23 eV (18%). In other hosts those are 0.16 eV (26%) and 0.18 eV (16%). A missed path leaves a barrier too high, and a missed site leaves a solution energy too high and usually its barrier too low. A settling of the glass that no run exposed counts as binding, and leaves a solution energy too low. The later rounds of the search lowered the first round's top by over 0.1 eV in 161 of 791 voids. In 5% of hops the motion across the top is chiefly the host's, so the barrier of the guest's own step may differ. In 15 cases, a search twice as hard from another seed moved 90 solution energies by a mean of 0.24 eV (31% of their mean size): 22 down and 14 up by over 0.1 eV, and at worst by 2.0. It moved 88 barriers by a mean of 0.29 eV (22% of their mean size): 22 down and 24 up by over 0.1 eV, and at worst by 2.5. It moved those 15 cases' mean barriers by a mean of 0.16 eV (12% of their mean size). Going from the one k-point to the mesh moved 1309 barriers of voids and vacancies by a mean of 0.05 eV (5% of their mean size), and a 3×3×3 mesh then moved 16 voids' barriers by a mean of 0.02 eV (1% of their mean size). VASP's r²SCAN, on the same structures, differed from 23 barriers by a mean of 0.005 eV (0.5% of their mean size). The test of a top's order left 13 voids' barriers unchanged, 12 of them in metallic glasses. Three more, in trial cells of nitrides, gave no comparison, as the repeat found a lower start. No larger cell was tried.", "the_host": {"cells": "3 periodic cells with no surface, chosen from four or five for a low energy and no strong Bragg peak, though so small a cell can be partly ordered or demixed. Learned potentials quenched them from the melt (NEP89, under 1 GPa, at about 9 and 40 K/ps). The learned PET-MAD-S 1.6 annealed each briefly and kept whichever of 600 or more local disturbances, swaps of unlike atoms among them, lowered it, and r²SCAN relaxed it to about zero stress. Such a glass can still settle further, and a deposited film can be more porous, less pure or crystalline.", "atoms_in_a_cell": {"B": 80, "Zr": 40}, "in_r²SCAN_without_spin": {"density_g_cm3": 5.58, "one_cell's_rough_bulk_modulus_GPa": 190, "states_at_the_Fermi_level_per_eV_and_atom": 0.25, "mean_Bader_charges_e": {"B": -0.79, "Zr": 1.57}}}, "over_the_voids": {"solution_energy_eV": {"count": 6, "mean": {"r²SCAN": 2.06, "PBEsol": 1.84, "RPBE": 2.08}, "r²SCAN's_range": [-0.86, 3.22], "r²SCAN's_standard_error": 0.6, "methods'_agreement_beyond_0.05_eV": {"on_each_member's_sign": {"agree": 6, "disagree": 0}, "on_each_pair's_order": {"agree": 13, "disagree": 1, "too_close_to_tell": 1}}}, "barrier_eV": {"count": 6, "mean": {"r²SCAN": 2.24, "PBEsol": 2.37, "RPBE": 2.17}, "r²SCAN's_range": [0.73, 3.27], "r²SCAN's_standard_error": 0.34, "methods'_agreement_beyond_0.05_eV": {"on_each_member's_sign": {"agree": 6, "disagree": 0}, "on_each_pair's_order": {"agree": 12, "disagree": 1, "too_close_to_tell": 2}}}, "top_over_the_element_eV": {"count": 6, "mean": {"r²SCAN": 4.3, "PBEsol": 4.21, "RPBE": 4.25}, "r²SCAN's_range": [1.79, 5.84], "r²SCAN's_standard_error": 0.62, "methods'_agreement_beyond_0.05_eV": {"on_each_member's_sign": {"agree": 6, "disagree": 0}, "on_each_pair's_order": {"agree": 14, "disagree": 0, "too_close_to_tell": 1}}}}, "voids": [{"cell": 1, "solution_energy_eV": {"r²SCAN": 3.22, "PBEsol": 3.3, "RPBE": 3.19}, "barrier_eV": {"r²SCAN": 2.41, "PBEsol": 2.44, "RPBE": 2.24}, "top_over_the_element_eV": {"r²SCAN": 5.63, "PBEsol": 5.73, "RPBE": 5.43}, "end_over_start_eV": {"r²SCAN": 1.57, "PBEsol": 1.64, "RPBE": 1.53}, "log10_of_the_hop's_rate_per_s": {"100 °C": {"r²SCAN": -19.7, "PBEsol": -20.0, "RPBE": -17.4, "spread": 2.6}, "400 °C": {"r²SCAN": -4.9, "PBEsol": -5.1, "RPBE": -3.6, "spread": 1.5}}, "in_r²SCAN": {"start's_distance_from_the_void_Å": 1.0, "at_the_start": {"neighbours": {"B": {"count": 10, "shortest_Å": 2.64, "mean_Å": 2.95}, "Zr": {"count": 10, "shortest_Å": 2.8, "mean_Å": 3.47}}, "charge_e": 1.07, "volume_Å³": 20.6, "moment_μB": 0.0, "atoms_near": "B -1.02 -2.10 1.24; B 1.38 -1.38 -1.82; Zr 0.92 2.14 1.55; B -0.07 0.12 2.82; B 1.14 0.07 -2.58; B 1.03 1.62 -2.09; B -1.42 -0.90 2.45; B 2.67 0.39 1.48; B -2.37 0.45 -1.91; Zr 0.89 -3.00 0.02; B 0.81 2.90 -1.15; Zr -1.78 2.63 -0.72; Zr -3.15 -0.50 0.68; B 1.64 0.01 2.89; Zr 2.95 1.32 -0.92; Zr -1.06 -1.57 -2.96"}, "host_atoms_displaced_over_1_Å_at_the_start": {"B": 4, "Zr": 1}, "rise_in_the_cell's_pressure_on_insertion_GPa": 5.62, "estimated_change_at_a_relaxed_volume_eV": {"solution_energy": -0.72, "barrier": -0.24}, "at_the_top": {"neighbours": {"B": {"count": 8, "shortest_Å": 2.51, "mean_Å": 2.68}, "Zr": {"count": 10, "shortest_Å": 2.64, "mean_Å": 3.61}}, "charge_e": 1.12, "volume_Å³": 18.9, "moment_μB": 0.0, "atoms_near": "B -0.73 0.78 -2.27; B -1.93 -1.45 0.79; B 2.02 1.16 1.15; B -0.68 2.12 -1.40; Zr 0.10 -2.61 -0.39; B -0.92 0.81 2.40; B 0.23 -0.48 -2.65; B 0.83 0.76 2.48; Zr -0.03 2.84 0.95; B -2.23 -0.22 2.04; Zr 1.75 2.17 -1.62; Zr -0.27 -1.71 2.80; B 2.54 -2.29 0.15; B 1.70 -2.75 1.52"}, "moving_most_across_the_top": "B, 2.5 Å from the guest", "at_the_end": {"neighbours": {"B": {"count": 11, "shortest_Å": 2.55, "mean_Å": 2.94}, "Zr": {"count": 8, "shortest_Å": 2.56, "mean_Å": 3.37}}, "charge_e": 1.15, "volume_Å³": 19.8, "moment_μB": 0.0}, "jump_Å": 2.24, "neighbours_left_behind": 8, "other_atoms_that_moved_over_1_Å": ["B 2.0", "B 1.6", "Zr 1.6", "Zr 1.4", "B 1.2", "Zr 1.1", "B 1.1"], "band": [[0.0, 0.0], [0.4, 0.64], [0.8, 1.17], [1.3, 2.25], [1.3, 0.36], [1.4, 0.47], [1.6, 0.68], [1.8, 1.45], [1.9, 2.17], [2.1, 1.75], [2.2, 1.59]], "band's_warnings": ["neb_end_point"], "moved_with_spin": false, "rise_in_the_cell's_pressure_from_start_to_top_GPa": 0.9}}, {"cell": 1, "solution_energy_eV": {"r²SCAN": 2.63, "PBEsol": 2.28, "RPBE": 2.62}, "barrier_eV": {"r²SCAN": 0.73, "PBEsol": 0.98, "RPBE": 0.7}, "top_over_the_element_eV": {"r²SCAN": 3.35, "PBEsol": 3.26, "RPBE": 3.32}, "end_over_start_eV": {"r²SCAN": 0.1, "PBEsol": 0.23, "RPBE": -0.01}, "log10_of_the_hop's_rate_per_s": {"100 °C": {"r²SCAN": 3.1, "PBEsol": -0.3, "RPBE": 3.4, "spread": 3.7}, "400 °C": {"r²SCAN": 7.7, "PBEsol": 5.8, "RPBE": 7.9, "spread": 2.1}}, "in_r²SCAN": {"start's_distance_from_the_void_Å": 1.6, "at_the_start": {"neighbours": {"B": {"count": 11, "shortest_Å": 2.6, "mean_Å": 2.91}, "Zr": {"count": 7, "shortest_Å": 2.66, "mean_Å": 3.19}}, "charge_e": 0.97, "volume_Å³": 18.9, "moment_μB": 0.0, "atoms_near": "B -2.22 1.36 -0.15; B -1.43 1.64 1.45; B 0.35 1.82 1.90; Zr 1.26 -1.80 1.49; Zr -2.19 -0.91 -1.45; B -1.41 -1.75 1.75; B 1.48 0.60 2.38; B -0.07 -2.67 -1.13; B -1.60 1.61 -1.84; Zr 1.33 -0.82 -2.60; B 2.80 -1.26 -0.45; B -0.95 -2.90 0.54; Zr 0.48 3.05 -0.65; B 1.65 -2.55 -0.91; B -0.54 0.97 -3.00; Zr 3.13 1.03 0.46; B 2.50 1.63 -1.93; Zr -0.61 -0.25 3.53"}, "host_atoms_displaced_over_1_Å_at_the_start": {"B": 2, "Zr": 2}, "rise_in_the_cell's_pressure_on_insertion_GPa": 3.59, "estimated_change_at_a_relaxed_volume_eV": {"solution_energy": -0.3, "barrier": -0.21}, "at_the_top": {"neighbours": {"B": {"count": 8, "shortest_Å": 2.55, "mean_Å": 2.89}, "Zr": {"count": 8, "shortest_Å": 2.71, "mean_Å": 3.31}}, "charge_e": 1.03, "volume_Å³": 20.1, "moment_μB": 0.0}, "moving_most_across_the_top": "B, 2.5 Å from the guest", "at_the_end": {"neighbours": {"B": {"count": 8, "shortest_Å": 2.58, "mean_Å": 2.76}, "Zr": {"count": 10, "shortest_Å": 2.88, "mean_Å": 3.48}}, "charge_e": 1.06, "volume_Å³": 20.0, "moment_μB": 0.0}, "jump_Å": 2.1, "neighbours_left_behind": 7, "other_atoms_that_moved_over_1_Å": ["B 2.0", "B 1.6", "B 1.2"], "band": [[0.0, 0.0], [0.0, 0.16], [0.2, 0.33], [0.3, 0.39], [0.5], [0.9, 0.6], [1.5, 0.57], [1.6, 0.55], [1.9, 0.8], [2.0, 0.73], [2.1, 0.36]], "other_bands'_tops_eV": ["2.57 (unfinished)"], "moved_with_spin": false, "rise_in_the_cell's_pressure_from_start_to_top_GPa": 1.14}}, {"cell": 2, "doubts": ["Some of these results are doubtful; see the notes after them."], "solution_energy_eV": {"r²SCAN": 2.4, "PBEsol": 1.98, "RPBE": 2.36}, "barrier_eV": {"r²SCAN": 2.19, "PBEsol": 2.63, "RPBE": 2.2}, "top_over_the_element_eV": {"r²SCAN": 4.58, "PBEsol": 4.6, "RPBE": 4.56}, "end_over_start_eV": {"r²SCAN": 1.16, "PBEsol": 1.54, "RPBE": 1.17}, "log10_of_the_hop's_rate_per_s": {"100 °C": {"r²SCAN": -16.7, "PBEsol": -22.6, "RPBE": -16.8, "spread": 5.9}, "400 °C": {"r²SCAN": -3.2, "PBEsol": -6.5, "RPBE": -3.3, "spread": 3.3}}, "in_r²SCAN": {"start's_distance_from_the_void_Å": 0.5, "at_the_start": {"neighbours": {"B": {"count": 7, "shortest_Å": 2.53, "mean_Å": 2.8}, "Zr": {"count": 9, "shortest_Å": 2.73, "mean_Å": 3.27}}, "charge_e": 0.56, "volume_Å³": 20.8, "moment_μB": 0.0, "atoms_near": "B 2.17 0.00 1.32; B -1.30 2.03 1.09; B 1.27 1.17 2.04; Zr 1.56 1.40 -1.74; B -0.34 1.43 2.41; B 1.61 -1.46 -1.81; B -2.00 -2.01 -0.18; Zr 0.45 -1.13 2.66; Zr -2.32 -0.12 1.80; Zr -0.87 -1.51 -2.42; Zr 0.53 -3.02 -0.02; Zr -1.91 1.72 -1.76; B -3.13 -0.76 -0.54; B 2.53 -1.69 1.52; B 1.15 -0.43 -3.22"}, "host_atoms_displaced_over_1_Å_at_the_start": {"B": 1}, "rise_in_the_cell's_pressure_on_insertion_GPa": 3.33, "estimated_change_at_a_relaxed_volume_eV": {"solution_energy": -0.25, "barrier": -0.29}, "at_the_top": {"neighbours": {"B": {"count": 8, "shortest_Å": 2.67, "mean_Å": 2.85}, "Zr": {"count": 9, "shortest_Å": 2.67, "mean_Å": 3.38}}, "charge_e": 0.71, "volume_Å³": 21.0, "moment_μB": 0.0, "atoms_near": "Zr 1.81 1.37 -1.40; B -1.76 -2.01 0.11; B -1.14 2.00 1.37; B 2.27 -0.13 1.51; B 1.82 -1.43 -1.47; B 1.38 1.09 2.10; Zr -1.74 1.81 -1.49; B -0.16 1.38 2.65; Zr -2.12 -0.17 2.13; B -2.97 -0.81 -0.19; Zr 0.78 -2.93 0.54; B 1.18 -0.53 -2.86; Zr 0.65 -1.12 2.96; Zr -0.22 -2.56 -2.11"}, "moving_most_across_the_top": "B, 5.2 Å from the guest", "at_the_end": {"neighbours": {"B": {"count": 7, "shortest_Å": 2.62, "mean_Å": 2.79}, "Zr": {"count": 9, "shortest_Å": 2.8, "mean_Å": 3.32}}, "charge_e": 0.91, "volume_Å³": 20.6, "moment_μB": 0.0}, "jump_Å": 2.28, "neighbours_left_behind": 8, "other_atoms_that_moved_over_1_Å": ["Zr 2.1", "B 1.9", "B 1.3"], "band": [[0.0, 0.0], [0.1, 0.24], [0.3, 1.15], [0.3, 1.95], [0.4, 2.17], [0.5, 2.15], [0.6, 2.06], [1.0, 1.9], [1.6, 1.64], [2.1, 1.36], [2.3, 1.26]], "other_bands'_tops_eV": ["2.76 (unfinished)", "2.78 (unfinished)", "3.02 (unfinished)"], "proposed_paths_that_gave_no_band": 1, "moved_with_spin": false, "rise_in_the_cell's_pressure_from_start_to_top_GPa": 1.57}, "notes_on_the_results": {"doubts": ["The motion across the top is chiefly that of other atoms, so the barrier of the hopping atom's own step may differ."]}}, {"cell": 2, "solution_energy_eV": {"r²SCAN": 2.57, "PBEsol": 2.51, "RPBE": 2.54}, "barrier_eV": {"r²SCAN": 3.27, "PBEsol": 3.38, "RPBE": 3.23}, "top_over_the_element_eV": {"r²SCAN": 5.84, "PBEsol": 5.89, "RPBE": 5.78}, "end_over_start_eV": {"r²SCAN": 2.35, "PBEsol": 2.49, "RPBE": 2.33}, "log10_of_the_hop's_rate_per_s": {"100 °C": {"r²SCAN": -31.3, "PBEsol": -32.8, "RPBE": -30.8, "spread": 2.0}, "400 °C": {"r²SCAN": -11.4, "PBEsol": -12.2, "RPBE": -11.1, "spread": 1.1}}, "in_r²SCAN": {"start's_distance_from_the_void_Å": 2.5, "at_the_start": {"neighbours": {"B": {"count": 10, "shortest_Å": 2.5, "mean_Å": 2.83}, "Zr": {"count": 10, "shortest_Å": 2.62, "mean_Å": 3.58}}, "charge_e": 1.04, "volume_Å³": 20.1, "moment_μB": 0.0, "atoms_near": "B 0.15 -1.28 -2.14; B -1.76 1.83 0.33; Zr 0.31 -1.29 2.26; B -2.58 0.35 0.34; B -1.28 -0.32 -2.33; B -2.42 -0.50 -1.16; B 1.69 -1.56 -1.54; B 2.09 2.14 0.21; B 0.51 -2.71 -1.19; Zr 0.04 2.88 -1.10; B -2.13 -1.98 1.03; Zr 3.25 -0.28 -0.05; B 2.37 1.82 -1.42; Zr 1.75 0.19 -3.06"}, "host_atoms_displaced_over_1_Å_at_the_start": {"B": 4}, "rise_in_the_cell's_pressure_on_insertion_GPa": 5.19, "estimated_change_at_a_relaxed_volume_eV": {"solution_energy": -0.61, "barrier": -0.09}, "at_the_top": {"neighbours": {"B": {"count": 9, "shortest_Å": 2.32, "mean_Å": 3.0}, "Zr": {"count": 8, "shortest_Å": 2.49, "mean_Å": 3.4}}, "charge_e": 0.97, "volume_Å³": 20.6, "moment_μB": 0.0, "atoms_near": "B -1.64 1.50 -0.69; Zr 0.79 -2.37 0.05; B -2.44 -0.01 -0.59; B 2.33 1.58 -0.82; B -2.04 -0.99 -1.92; B 0.39 -1.71 -2.51; Zr 2.24 1.29 1.73; Zr 0.25 2.32 -2.12; Zr -0.72 2.95 0.99; B -1.89 -2.62 -0.11; B -0.58 1.27 2.94; B -0.06 -0.33 3.31; B -0.90 -0.78 -3.14; B 2.76 -1.24 1.64; B 1.80 2.95 -0.07; Zr -2.78 -0.62 2.01; B -1.20 -3.04 1.37; B 1.62 -0.85 3.08"}, "moving_most_across_the_top": "the guest", "at_the_end": {"neighbours": {"B": {"count": 9, "shortest_Å": 2.49, "mean_Å": 2.84}, "Zr": {"count": 9, "shortest_Å": 2.76, "mean_Å": 3.49}}, "charge_e": 1.02, "volume_Å³": 20.1, "moment_μB": 0.0}, "jump_Å": 2.54, "neighbours_left_behind": 12, "other_atoms_that_moved_over_1_Å": ["Zr 1.7", "B 1.2"], "band": [[0.0, 0.0], [0.2, 0.3], [0.4, 1.66], [0.6, 2.71], [1.1, 3.11], [1.6, 2.75], [2.0, 2.18], [2.2, 2.08], [2.4, 2.48], [2.5, 2.42]], "band's_warnings": ["neb_end_point"], "other_bands'_tops_eV": ["3.11"], "moved_with_spin": false, "rise_in_the_cell's_pressure_from_start_to_top_GPa": 0.39}}, {"cell": 3, "solution_energy_eV": {"r²SCAN": -0.86, "PBEsol": -1.12, "RPBE": -0.66}, "barrier_eV": {"r²SCAN": 2.65, "PBEsol": 2.65, "RPBE": 2.62}, "top_over_the_element_eV": {"r²SCAN": 1.79, "PBEsol": 1.54, "RPBE": 1.96}, "end_over_start_eV": {"r²SCAN": 2.52, "PBEsol": 2.46, "RPBE": 2.43}, "log10_of_the_hop's_rate_per_s": {"100 °C": {"r²SCAN": -22.9, "PBEsol": -23.0, "RPBE": -22.5, "spread": 0.5}, "400 °C": {"r²SCAN": -6.7, "PBEsol": -6.7, "RPBE": -6.5, "spread": 0.2}}, "host_settled_by_eV": {"r²SCAN": 0.07}, "in_r²SCAN": {"start's_distance_from_the_void_Å": 1.4, "at_the_start": {"neighbours": {"B": {"count": 11, "shortest_Å": 2.53, "mean_Å": 2.93}, "Zr": {"count": 9, "shortest_Å": 2.94, "mean_Å": 3.55}}, "charge_e": 1.12, "volume_Å³": 20.8, "moment_μB": 0.0, "atoms_near": "B 1.74 -0.02 1.84; B 0.43 1.06 2.41; B 2.28 1.27 -0.72; B 2.74 0.08 0.50; B 1.05 2.33 -1.26; B -2.44 -1.22 -0.87; Zr -1.37 2.28 -1.26; Zr 1.45 -2.38 1.11; B 0.41 1.40 -2.74; B -1.37 -2.42 -1.43; B -1.31 1.73 2.30; B -1.04 0.20 2.98; Zr -3.03 -0.11 1.17; B -2.98 0.31 -1.27; Zr -1.48 -0.42 -2.96; B -1.49 -1.46 2.72; Zr 1.89 -0.79 -2.79; B -0.15 -2.52 -2.53"}, "host_atoms_displaced_over_1_Å_at_the_start": {"B": 6, "Zr": 3}, "rise_in_the_cell's_pressure_on_insertion_GPa": 2.88, "estimated_change_at_a_relaxed_volume_eV": {"solution_energy": -0.48, "barrier": -0.16}, "at_the_top": {"neighbours": {"B": {"count": 10, "shortest_Å": 2.59, "mean_Å": 2.99}, "Zr": {"count": 7, "shortest_Å": 2.51, "mean_Å": 3.49}}, "charge_e": 1.1, "volume_Å³": 20.7, "moment_μB": 0.0}, "moving_most_across_the_top": "the guest", "at_the_end": {"neighbours": {"B": {"count": 10, "shortest_Å": 2.63, "mean_Å": 2.88}, "Zr": {"count": 9, "shortest_Å": 2.58, "mean_Å": 3.58}}, "charge_e": 1.05, "volume_Å³": 19.9, "moment_μB": 0.0}, "jump_Å": 2.78, "neighbours_left_behind": 15, "other_atoms_that_moved_over_1_Å": [], "band": [[0.0, 0.0], [0.1, 0.34], [0.3, 0.51], [0.6, 0.97], [1.1, 1.64], [1.6, 2.28], [2.2, 2.76], [2.8, 2.57]], "other_bands'_tops_eV": ["2.76", "3.02"], "moved_with_spin": false, "rise_in_the_cell's_pressure_from_start_to_top_GPa": 0.67}}, {"cell": 3, "solution_energy_eV": {"r²SCAN": 2.4, "PBEsol": 2.1, "RPBE": 2.45}, "barrier_eV": {"r²SCAN": 2.19, "PBEsol": 2.12, "RPBE": 2.01}, "top_over_the_element_eV": {"r²SCAN": 4.58, "PBEsol": 4.22, "RPBE": 4.46}, "end_over_start_eV": {"r²SCAN": 0.76, "PBEsol": 1.08, "RPBE": 0.7}, "log10_of_the_hop's_rate_per_s": {"100 °C": {"r²SCAN": -16.6, "PBEsol": -15.8, "RPBE": -14.3, "spread": 2.3}, "400 °C": {"r²SCAN": -3.2, "PBEsol": -2.7, "RPBE": -1.9, "spread": 1.3}}, "in_r²SCAN": {"start's_distance_from_the_void_Å": 0.9, "at_the_start": {"neighbours": {"B": {"count": 9, "shortest_Å": 2.59, "mean_Å": 2.84}, "Zr": {"count": 10, "shortest_Å": 2.53, "mean_Å": 3.45}}, "charge_e": 0.79, "volume_Å³": 19.9, "moment_μB": 0.0, "atoms_near": "Zr 0.62 -0.46 -2.41; B -2.48 -0.60 -0.42; B -1.85 0.86 -1.64; B 1.79 1.76 0.73; B 0.51 1.85 1.78; Zr 1.39 -0.89 2.15; B 1.89 2.03 -0.96; B -0.48 -2.90 -0.18; B 0.18 -2.77 1.24; B -1.65 2.45 -0.92; B -2.04 -2.22 -0.73; Zr -2.00 -1.76 1.77; Zr -2.86 1.45 0.92"}, "host_atoms_displaced_over_1_Å_at_the_start": {"Zr": 1}, "rise_in_the_cell's_pressure_on_insertion_GPa": 3.79, "estimated_change_at_a_relaxed_volume_eV": {"solution_energy": -0.31, "barrier": -0.05}, "at_the_top": {"neighbours": {"B": {"count": 10, "shortest_Å": 2.45, "mean_Å": 2.89}, "Zr": {"count": 9, "shortest_Å": 2.82, "mean_Å": 3.44}}, "charge_e": 0.89, "volume_Å³": 19.8, "moment_μB": 0.0}, "moving_most_across_the_top": "Zr, 2.9 Å from the guest", "at_the_end": {"neighbours": {"B": {"count": 12, "shortest_Å": 2.38, "mean_Å": 2.82}, "Zr": {"count": 9, "shortest_Å": 2.8, "mean_Å": 3.5}}, "charge_e": 1.18, "volume_Å³": 18.2, "moment_μB": 0.0}, "jump_Å": 2.66, "neighbours_left_behind": 8, "other_atoms_that_moved_over_1_Å": ["Zr 1.8"], "band": [[0.0, 0.0], [0.3, 0.1], [0.7, 0.24], [1.0, 0.53], [1.5, 1.3], [1.8], [2.1, 1.62], [2.4, 1.12], [2.6, 0.86], [2.7, 0.6]], "other_bands'_tops_eV": ["2.07 (unfinished)"], "proposed_paths_that_gave_no_band": 1, "moved_with_spin": false, "rise_in_the_cell's_pressure_from_start_to_top_GPa": 0.27}}], "run_times": ["a search for paths on the learned potential PET-MAD-S 1.6 (121 atoms): 5,941 s on 16 vCPUs (Intel Xeon).", "r²SCAN relaxations and elastic bands in our DFT code, for a guest in a void, 11 runs (121 atoms): 24 to 61 s each on one H100.", "searches for saddles and their ends with a learned potential, and not DFT, 6 runs (121 atoms): 12 to 49 s each on one shared H100.", "a search for paths on the learned potential PET-MAD-S 1.6 (121 atoms): 2,127 s on 4 vCPUs (AMD EPYC).", "searches for lower electronic states, and single points in r²SCAN, PBEsol and RPBE, in our DFT code, 9 runs (120 to 121 atoms): 22 to 92 s each on one H100.", "r²SCAN relaxation of an element's crystal in our DFT code (4 atoms): 338 s on 8 vCPUs (AMD EPYC).", "PBEsol relaxation of an element's crystal in our DFT code (4 atoms): 19 s on 8 vCPUs (AMD EPYC).", "RPBE relaxation of an element's crystal in our DFT code (4 atoms): 20 s on 8 vCPUs (AMD EPYC).", "searches for lower electronic states, and single points in r²SCAN, PBEsol and RPBE, in our DFT code (120 atoms): 20 s on one H200."]}